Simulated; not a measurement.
{"formula": "Bi3SeBr7", "space_group": "P3m1", "property": "refractive index and optical absorption", "method": {"name": "r²SCAN+rVV10 by independent particles, moved to HSE06's gap, without excitons, local fields, phonons or spin–orbit coupling", "program": "dft", "known_error": "In our tests on 54 crystals with direct gaps over 1.2 eV, it missed the refractive index measured below the gap by 3% on average, while Abbe numbers were about a quarter too high, and absorption near the edge was often only half the measured."}, "notes": ["Local fields would lower the index and the absorption most for light polarised perpendicular to its layers. In our tests on four layered semiconductors, that index less the one within the layers was 0.2 to 0.6 too high, so a large birefringence may be half the real one, and a small one many times too small or of the wrong sign. If p, d or f levels of Bi form a band edge, spin–orbit coupling mixes them, which can brighten a weak or forbidden transition, though not one that parity forbids, and can shrink the spread between polarisations.", "The onsets share the error of HSE06's gap. In our tests on 56 compounds of Tl, Pb or Bi, HSE06 without spin–orbit coupling missed the measured gap by 0.5 eV on average, and was usually too wide.", "The remaining notes are on the crystal's structure and ground state.", "Without spin–orbit coupling, the gap in r²SCAN+rVV10 of a compound of Pb, Bi or Po can be far wider than the real one, as it is in PbTe and Bi₂Te₃.", "With spin–orbit coupling a gap in r²SCAN+rVV10 is usually too narrow, so it needn't be nearer the real one than the gap without."], "caution": "Some of these results are doubtful; see the notes after them.", "structure": {"cell": {"a": 8.219, "c": 6.372}, "sites": [["Bi", "3d", 0.1618, 0.8382, 0], ["Se", "1a", 0, 0, 0.2548], ["Br", "1b", "1/3", "2/3", 0.7138], ["Br", "3d", 0.5015, 0.4985, 0.249], ["Br", "3d", 0.8341, 0.1659, 0.7344]], "relaxed_in": "r²SCAN+rVV10", "starting_structure": "a calculated one, made by putting other elements into a structure from the Materials Project or the Crystallography Open Database and relaxing it with the learned potential PET-OMat"}, "values": {"refractive_index_at_long_wavelengths": 2.44, "electronic_permittivity": 5.96, "refractive_index_at_589_nm": 2.63, "refractive_index_at_589_nm_by_polarisation": {"across c": 2.67, "along c": 2.55}, "birefringence_at_long_wavelengths": 0.086, "birefringence_at_589_nm": 0.114, "abbe_number": 9.6, "onset_of_direct_absorption_at_1_per_μm_eV": 3.14, "onset_above_band_gap_eV": 0.25, "onset_of_direct_absorption_at_10_per_μm_eV": 3.46, "direct_absorption_at_589_nm_per_μm": 0, "efficiency_of_an_ideal_solar_cell_0.5_μm_thick_by_direct_absorption_percent": 2.9}, "ground_state": {"method": "r²SCAN+rVV10", "program": "dft", "energy_above_hull_meV_per_atom": 6, "magnetic_order": "none"}, "notes_on_the_results": {"notes": ["Every transition is moved up by 0.41 eV, which makes the least direct gap 3.08 eV, as in HSE06. The band gap in HSE06 is 2.89 eV, and without phonons nothing is absorbed between the two.", "The transition across r²SCAN+rVV10's least direct gap, at A, is weak: its Kane energy 2|p|²/m is 0.58 eV, as a mean over polarisations (0.00 across c and 1.7 along c). The first transition at that point whose mean Kane energy is 1 eV or more lies 0.34 eV higher.", "Some polarisation reaches 1 per μm at 3.09 eV, and at 3.30 eV all of them do, a spread of 0.21 eV. By axis, it is first reached at 3.30 eV across c and 3.09 eV along c.", "Up to 10 eV, the mean ε₂, smoothed by 0.1 eV, has peaks of 14 at 4.6 eV and 14 at 5.3 eV.", "Sunlight (AM1.5G) offers 2.5 mA/cm² above the band gap of 2.89 eV, of which a film 500 nm thick on a mirror, with no reflection at its front, absorbs 1.2 by direct transitions. With only the radiative loss of a perfect absorber with that gap, a film's efficiency would be 2.9%.", "Spin–orbit coupling, which is left out, narrows the least direct gap by 0.84 eV, and may move the onsets by as much. The Abbe number would be lower, with the edge so near to blue light. A solar cell's efficiency could be far from this one."]}, "run_times": {"this_property": ["HSE06 single point with band energies (11 atoms, 36 k-points, bands at 3 k-points): 29 s on 16 vCPUs (AMD EPYC).", "r²SCAN+rVV10 single point with independent-particle optics (11 atoms, 60 k-points, 120 bands, k·p interpolation between the k-points): 42 s on 4 vCPUs (AMD EPYC).", "r²SCAN+rVV10 single point with independent-particle optics (11 atoms, 60 k-points, 1 k-point for the optics, 27 empty bands): 35 s on 4 vCPUs (AMD EPYC).", "Together these used 13 vCPU-minutes."]}}